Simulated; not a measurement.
{"formula": "PuPtGe", "space_group": "Imm2", "property": "band gap", "method": {"name": "HSE06, without phonons or spin–orbit coupling", "program": "dft", "known_error": "In our tests HSE06 closed several narrow gaps, of up to 0.3 eV, and an optical one of 0.75 eV. A zero can also be false where the real crystal has a lower symmetry."}, "notes": ["The remaining notes are on the crystal's structure and ground state.", "A partly filled 5f shell has several states in r²SCAN, and a calculation can end in one that is up to 0.1 eV per atom above the lowest, with another gap and another ranking of the magnetic orders. In our tests, r²SCAN's volumes for metals with moments on plutonium ran from 6% too small to 10% too large.", "The ground state's moments on plutonium are the spins alone, without the orbital moments that spin–orbit coupling brings. The real moments on plutonium, and their order, may be quite different, and in many such metals they vanish.", "DFT can miss strong correlation in the 5f bands of plutonium, so the real states at the Fermi level may be quite different.", "r²SCAN can give a metal moments that are too large, or that the real one lacks, and can choose the wrong order."], "caution": "The crystal's structure or ground state is in some doubt; see the notes after the results.", "structure": {"cell": {"a": 4.402, "b": 7.175, "c": 7.637}, "sites": [["Pu", "2a", 0, 0, 0], ["Pu", "2b", 0, 0.5, 0.0838], ["Pt", "4d", 0, 0.2167, 0.3766], ["Ge", "4d", 0, 0.3067, 0.7062]], "relaxed_in": "r²SCAN", "starting_structure": "a calculated one from the Open Quantum Materials Database"}, "values": {"band_gap_eV": 0.0}, "ground_state": {"method": "r²SCAN", "program": "dft", "energy_above_hull_meV_per_atom": 9, "band_gap_eV": 0.0, "band_gap_with_spin_orbit_eV": 0.0, "magnetic_order": "antiferromagnetic"}, "notes_on_the_results": {"notes": ["The remaining notes are on the crystal's structure and ground state.", "The crystal lies 9 meV per atom above another structure of this formula, one built by analogy with a form of CePtGe, in space group Pmmn.", "In its magnetic order, a distortion strains the crystal by up to 0.2% and shifts atoms by up to 0.03 Å, which is averaged out in the structure that is given.", "Spin–orbit coupling takes the ground state's density of states at the Fermi level from 0.41 to 0.81 per eV per atom. So large a change may come from a sharp peak, and is then unreliable."]}, "run_times": {"this_property": ["HSE06 single point with band energies, 3 runs (12 atoms, 63 k-points, bands at 12 k-points, spin-polarised): 12 to 66 min each on 16 vCPUs, summing to 2.2 h.", "PBEsol+U single point, 3 runs (12 atoms, 12 k-points, spin-polarised): 52 s to 2.9 min each on 4 vCPUs (Intel Xeon), summing to 5.7 min.", "PBEsol+U search for the lowest filling of the orbitals (12 atoms, 12 k-points, spin-polarised, light settings): 17 min on 4 vCPUs (Intel Xeon).", "HSE06 single point with band energies, with its SCF unconverged, 2 runs (12 atoms, 63 k-points, bands at 12 k-points, spin-polarised): 2.9 to 4.7 min each on 16 vCPUs.", "Together these used 39 vCPU-hours."]}}